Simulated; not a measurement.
{"formula": "AgCO2", "space_group": "P2_1/c", "property": "spin–orbit splittings at the band edges", "method": {"name": "r²SCAN with spin–orbit coupling", "program": "dft", "known_error": "In our tests on 11 semiconductors with no atom heavier than tellurium, r²SCAN's split-off energies were typically 5% under the measured ones (in Carrier and Wei, arXiv:cond-mat/0403409), while its gaps are usually too narrow, and its spin splittings have had only one test against measurement (Sakano et al., arXiv:1205.3005)."}, "notes": ["The bands, and so the gap, were made self-consistent with spin–orbit coupling, with no atom moved.", "The crystal has an inversion, which with time reversal keeps every level twofold, so no band's spins are split.", "Coordinates of k are in the reciprocal axes of the conventional cell.", "The remaining notes are on the crystal's structure and ground state.", "r²SCAN puts Cu's and Ag's filled d levels too high, so such a compound's gap is typically 0.8 to 1.5 eV too narrow, and can close."], "values": {"r²SCAN_gap_without_the_coupling_eV": 2.75, "r²SCAN_gap_with_the_coupling_eV": 2.72, "valence_top_at": "near k = (0.39, 0, −0.36)", "conduction_bottom_at": "near k = (0.1, 0.33, −0.28)", "valence_spin_splitting_meV": 0, "valence_spin_splitting_coefficient_α_eV_Å": 0, "conduction_spin_splitting_meV": 0, "conduction_spin_splitting_coefficient_α_eV_Å": 0}, "structure": {"cell": {"a": 3.348, "b": 6.308, "c": 9.456, "beta": 103.18}, "sites": [["Ag", "4e", 0.1341, 0.0047, 0.1529], ["C", "4e", 0.4024, 0.6114, 0.0027], ["O", "4e", 0.1561, 0.6724, 0.8891], ["O", "4e", 0.497, 0.2119, 0.3801]], "relaxed_in": "r²SCAN", "starting_structure": "a measured one from the Crystallography Open Database"}, "ground_state": {"method": "r²SCAN", "program": "dft", "energy_above_hull_meV_per_atom": 186, "magnetic_order": "none"}, "notes_on_the_results": {"notes": ["Without the coupling, neither edge is a threefold level that lies clear of the other bands, so no split-off energy is given."]}, "run_times": {"this_property": ["r²SCAN+SOC single point with band energies (16 atoms, 48 k-points, with a search for the band edges over many further k-points): 16 s on 16 vCPUs (AMD EPYC)."]}}